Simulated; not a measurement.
{"formula": "ScSn2", "space_group": "I4_1/amd", "property": "plasma frequency and Fermi velocity", "method": {"name": "r²SCAN", "program": "The DFT code and BoltzTraP2 26.3.1", "known_error": "In our tests on 28 metals, its plasma frequencies missed the measured ones by 13% in the median and were mostly too high, most of all in the magnets Fe and FeSn, at 1.7 and 2.6 times the measured."}, "notes": ["BoltzTraP2 interpolated the bands from 198 irreducible k-points. The sums over the Fermi surface are at 300 K, without spin–orbit coupling. The plasma frequency is Drude's, unscreened. All electrons are taken to have one mean free path λ, which isn't calculated. Correlations that make electrons heavier are left out."], "structure": {"origin_choice": 2, "cell": {"a": 4.241, "c": 31.386}, "sites": [["Sc", "8e", 0, 0.25, 0.0491], ["Sn", "4a", 0, 0.75, 0.125], ["Sn", "4b", 0, 0.25, 0.375], ["Sn", "8e", 0, 0.25, 0.2174]], "relaxed_in": "r²SCAN", "starting_structure": "a measured one from the Crystallography Open Database"}, "values": {"plasma_frequency_eV": 4.12, "rms_fermi_velocity_1e5_m_per_s": 5.5, "resistivity_times_mean_free_path_1e-16_ohm_m2": 17.5, "lowest_plasma_frequency_eV": 2.8, "highest_plasma_frequency_eV": 4.64, "resistivity_times_mean_free_path_along_best_axis_1e-16_ohm_m2": 13.9, "resistivity_times_mean_free_path_along_worst_axis_1e-16_ohm_m2": 36.6}, "ground_state": {"method": "r²SCAN", "program": "dft", "energy_above_hull_meV_per_atom": 0, "magnetic_order": "none"}, "notes_on_the_results": {"notes": ["The plasma frequency is 4.64 eV in the ab plane and 2.80 along c, with a root mean square of 4.12.", "The resistivity times λ is 13.9 × 10⁻¹⁶ Ω m² in the ab plane and 36.6 along c, with a harmonic mean of 17.5."]}, "run_times": {"this_property": ["r²SCAN single point with band energies (12 atoms, 243 k-points, bands at 35 k-points): 33 s on 4 vCPUs (Intel Xeon).", "r²SCAN single point with band energies, 4 runs (12 atoms, 243 k-points): from 14 s (bands at 198 k-points) to 42 s (bands at 320 k-points) on 16 vCPUs, summing to 90 s.", "BoltzTraP2, band interpolation and Boltzmann transport, 3 runs (12 atoms, 6 bands): from 3 s (35 irreducible k-points) to 6 s (198 irreducible k-points) on 4 vCPUs (Intel Xeon), summing to 13 s.", "Together these used 27 vCPU-minutes."]}}